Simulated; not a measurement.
{"formula": "KCuNpS3", "space_group": "Cmcm", "property": "a calculation that gave no result", "of": {"calculation": "the spins' linear response", "settings": {"transition": "Curie", "functional": "r2SCAN"}}, "method": {"name": "the spins' linear response, for the crystal as relaxed in r²SCAN", "program": "dft"}, "notes": ["The remaining notes are on the crystal's structure and ground state.", "A partly filled 5f shell has several states in r²SCAN, and a calculation can end in one that is up to 0.1 eV per atom above the lowest, with another gap and another ranking of the magnetic orders.", "The ground state's moments on neptunium are the spins alone, without the orbital moments that spin–orbit coupling brings. The real moments on neptunium, and their order, may be quite different, or they may vanish.", "r²SCAN puts the filled 5f levels of neptunium too high and the empty ones too low, so the real gap may be much wider than r²SCAN's.", "r²SCAN can choose the wrong magnetic order, or give one to a crystal that really has none."], "caution": "The crystal's structure or ground state is in some doubt; see the notes after the results.", "structure": {"cell": {"a": 3.982, "b": 13.916, "c": 10.31}, "sites": [["K", "4c", 0, 0.2569, 0.25], ["Cu", "4c", 0, 0.5329, 0.25], ["Np", "4a", 0, 0, 0], ["S", "4c", 0, 0.939, 0.25], ["S", "8f", 0, 0.3768, 0.5644]], "relaxed_in": "r²SCAN", "starting_structure": "a measured one from the Crystallography Open Database"}, "ground_state": {"method": "r²SCAN", "program": "dft", "energy_above_hull_meV_per_atom": 0, "magnetic_order": "ferromagnetic", "kind_of_order_is_decided_in_this_method": false}, "notes_on_the_results": {"notes": ["The calculation in r²SCAN gave no ordering temperature. In this calculation its electrons settled in a metallic state, which is probably not their lowest, so there are no values.", "The remaining notes are on the crystal's structure and ground state.", "The magnetic order is undecided, since the states that were compared may fill their orbitals differently.", "An earlier run with moments ended about 31 meV per atom below the ground state that is given, in a state of the electrons that the final runs didn't find again. So the crystal's energy is probably too high by about that, and the differences between its magnetic orders are in doubt."]}, "run_times": {"this_calculation": ["r²SCAN single point (12 atoms, 81 k-points, spin-polarised, light settings): 52 s on 4 vCPUs (AMD EPYC)."]}}